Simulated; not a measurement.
{"material": "amorphous Ga₉₀Hf₁₀ oxide", "family": "amorphous oxide semiconductors", "design": {"base": "Ga", "second": "Hf", "second_percent": 10, "third": null, "third_percent": 0, "fourth": null, "fourth_percent": 0}, "nominal_atomic_percent": {"Ga": 35.29, "Hf": 3.92, "O": 60.78}, "method": "One cell of this glass, which learned potentials quenched from the melt and DFT then relaxed. One cell's values scatter about the glass's. Springs kept the hot anions from pairing. So fast a quench leaves more disorder than a real glass has, and the composition may really crystallise or unmix. VASP then calculated the cells in r²SCAN+rVV10 at one k-point, without spin. A cell counts as relaxed if no force is over 0.15 eV/Å. A learned potential proposes how the ions follow a strain or a field, and directions in which it slides are pinned. That can leave one cell's modulus a fifth too high. The moduli are Voigt's averages, an upper bound. Neighbours are counted within 1.32 times the cation's usual distance to its three nearest anions, and their means are over the cations. The mean bond length averages each kind of bond's median. The formation energy is from the elements' crystals and molecules, whose runs had their own cutoff and k-meshes, with no correction. The electrons' responses are plain r²SCAN's. The spectrum is of independent electrons on a finer mesh, with the empty bands raised by HSE06's shift. Tauc's line is fitted where α is 30,000 to 200,000 per cm, and no gap is given where it ends well below the cells' lowest transitions. The index is at 633 nm, from ε∞ in a finite field, with that spectrum's dispersion.", "check_against_measurements": {"summary": "Against measurements on dense films and bulk glasses of oxides and oxynitrides, this method's mean error, and its root-mean-square error in a change, were: density 1% low and 5% (45 cases); Young's modulus 18% low and 21% (29 cases); index 1% high and 3% (34 cases); dielectric constant κ 3% low and 37% (76 cases); Tauc gap 13% low and 23% (31 cases, and 1 with no value). Over amorphous materials of all sorts, they were 1% high and 2% for 50 bond lengths, and 1% high and 13% for 53 coordination numbers. No formation energy or thermal conductivity was compared.", "properties": {"density": {"bar": "met", "least_change_taken_as_resolved": "12%"}, "Young's modulus": {"bar": "missed, with an error in a change of 21% (23% among films), against a bar of 11% and 64% for predicting no change", "least_change_taken_as_resolved": "26%"}, "refractive index": {"bar": "missed, with an error in a change of 4.1% among films, against a bar of 3.5% and 19% for predicting no change", "least_change_taken_as_resolved": "7%"}, "dielectric constant κ": {"bar": "missed, with an error in a change of 37% (45% among films), against a bar of 15% and 90% for predicting no change", "least_change_taken_as_resolved": "57%"}, "mean bond length": {"bar": "missed, with an error in a change of 2.7% among films, against a bar of 2% and 22% for predicting no change", "least_change_taken_as_resolved": "4%"}, "mean coordination number": {"bar": "missed, with an error in a change of 13% (15% among films), against a bar of 10% and 69% for predicting no change", "least_change_taken_as_resolved": "17%"}}}, "atoms_in_the_cell": {"Ga": 36, "Hf": 4, "O": 62}, "density_g_per_cm3": 5.696, "youngs_modulus_gpa": 112.024, "mean_coordination": 4.775, "mean_bond_length_angstrom": 1.921, "formation_energy_ev_per_atom": -2.194, "static_dielectric_constant": 11.093, "refractive_index": 1.901, "bulk_modulus_gpa": 103.76, "shear_modulus_gpa": 42.431, "electronic_dielectric_constant": 3.514, "hse06_gap_between_levels_at_gamma_ev": 3.957, "failures": [], "structure_from_the_learned_potential": {"cubic_cell_side_angstrom": 10.73, "positions_angstrom": {"Ga": [[1.108, 7.468, 8.825], [8.264, 3.056, 7.125], [4.096, 6.477, 7.753], [6.172, 2.992, 2.23], [7.48, 2.738, 10.287], [7.191, 6.779, 5.433], [3.938, 5.565, 2.396], [6.062, 5.857, 0.244], [1.269, 4.78, 8.236], [9.071, 9.285, 9.847], [0.377, 8.083, 0.928], [1.848, 10.351, 5.177], [2.815, 2.219, 9.843], [6.701, 7.394, 8.184], [0.954, 10.572, 8.294], [6.17, 0.219, 4.577], [3.801, 9.217, 9.334], [0.835, 1.585, 3.236], [9.31, 3.426, 1.962], [7.963, 10.437, 2.173], [8.41, 7.057, 2.055], [0.782, 5.556, 2.964], [0.428, 3.81, 5.147], [5.498, 1.479, 7.835], [10.288, 8.605, 3.713], [7.576, 10.353, 7.364], [5.483, 4.239, 6.373], [5.49, 8.4, 2.376], [2.763, 2.355, 6.95], [8.309, 4.609, 4.348], [1.665, 7.043, 5.657], [9.671, 7.873, 6.851], [2.51, 0.021, 1.228], [10.543, 0.665, 0.454], [2.517, 5.543, 10.67], [4.384, 8.031, 5.04]], "Hf": [[5.529, 0.43, 0.08], [9.583, 0.395, 5.398], [8.955, 5.227, 10.049], [3.627, 2.424, 3.994]], "O": [[9.38, 7.815, 0.292], [5.441, 1.586, 3.586], [7.784, 3.412, 3.049], [2.655, 6.051, 8.76], [3.944, 3.459, 5.684], [4.27, 5.926, 0.558], [7.968, 0.349, 3.964], [9.246, 4.034, 5.872], [8.683, 1.212, 7.024], [8.168, 6.801, 7.052], [4.624, 3.916, 2.827], [6.296, 9.821, 1.511], [2.132, 9.086, 8.58], [10.629, 1.993, 4.868], [0.778, 6.558, 7.214], [7.273, 6.434, 9.722], [8.674, 9.411, 6.188], [6.577, 5.043, 5.11], [5.583, 5.468, 7.735], [6.884, 1.642, 1.145], [10.68, 5.511, 9.296], [1.785, 3.146, 3.697], [10.208, 1.713, 2.034], [4.108, 2.632, 8.246], [6.038, 0.167, 6.467], [9.199, 3.238, 0.143], [4.883, 7.813, 8.803], [9.043, 5.464, 1.34], [4.776, 10.697, 8.93], [8.705, 8.777, 2.806], [8.14, 3.832, 8.765], [5.352, 9.357, 4.01], [0.319, 7.322, 2.607], [6.499, 4.087, 0.524], [6.566, 7.017, 1.673], [0.827, 9.822, 1.2], [4.127, 1.726, 0.407], [2.531, 0.72, 2.962], [1.314, 5.502, 4.702], [6.73, 1.372, 9.293], [1.326, 3.6, 6.843], [8.35, 6.479, 3.987], [1.999, 1.329, 8.353], [0.529, 10.47, 6.511], [10.18, 4.33, 3.375], [10.212, 8.384, 8.535], [2.932, 1.088, 5.538], [4.331, 7.157, 3.248], [10.671, 7.872, 5.305], [1.583, 1.318, 0.278], [2.174, 5.29, 1.823], [8.816, 10.574, 0.576], [2.594, 8.713, 5.057], [3.5, 6.652, 6.043], [7.489, 9.18, 8.783], [10.263, 0.05, 9.41], [5.929, 7.863, 6.171], [1.591, 7.235, 10.628], [2.05, 3.918, 9.844], [6.479, 2.755, 6.754], [0.275, 10.317, 3.974], [3.85, 9.663, 0.482]]}}, "structure_relaxed_by_dft": {"cubic_cell_side_angstrom": 10.712, "positions_angstrom": {"Ga": [[1.098, 7.438, 8.819], [8.257, 3.053, 7.105], [4.097, 6.473, 7.746], [6.147, 2.957, 2.223], [7.497, 2.713, 10.259], [7.199, 6.797, 5.42], [3.918, 5.548, 2.399], [6.057, 5.818, 0.247], [1.262, 4.763, 8.227], [9.058, 9.28, 9.83], [0.381, 8.066, 0.923], [1.857, 10.347, 5.122], [2.829, 2.217, 9.854], [6.695, 7.374, 8.172], [0.959, 10.545, 8.26], [6.159, 0.215, 4.575], [3.784, 9.195, 9.325], [0.812, 1.585, 3.227], [9.277, 3.423, 1.958], [7.929, 10.5, 2.149], [8.401, 7.066, 2.031], [0.766, 5.539, 2.96], [0.419, 3.809, 5.148], [5.484, 1.482, 7.824], [10.234, 8.6, 3.695], [7.563, 10.332, 7.356], [5.472, 4.253, 6.356], [5.478, 8.382, 2.361], [2.764, 2.354, 6.96], [8.292, 4.618, 4.332], [1.667, 7.04, 5.637], [9.68, 7.843, 6.836], [2.499, 0.003, 1.254], [10.525, 0.687, 0.437], [2.511, 5.534, 10.649], [4.384, 8.011, 5.031]], "Hf": [[5.526, 0.415, 0.074], [9.569, 0.391, 5.394], [8.95, 5.225, 10.031], [3.61, 2.421, 3.994]], "O": [[9.363, 7.779, 0.282], [5.414, 1.568, 3.561], [7.753, 3.4, 3.051], [2.651, 6.028, 8.739], [3.927, 3.464, 5.682], [4.264, 5.904, 0.559], [7.956, 0.374, 3.971], [9.232, 4.054, 5.87], [8.676, 1.209, 7.019], [8.167, 6.778, 7.045], [4.605, 3.9, 2.831], [6.28, 9.799, 1.49], [2.13, 9.055, 8.543], [10.612, 1.995, 4.871], [0.757, 6.544, 7.188], [7.274, 6.414, 9.714], [8.661, 9.384, 6.17], [6.558, 5.066, 5.086], [5.592, 5.463, 7.742], [6.92, 1.591, 1.162], [10.692, 5.552, 9.312], [1.779, 3.145, 3.658], [10.151, 1.697, 2.037], [4.112, 2.656, 8.263], [6.02, 0.168, 6.459], [9.216, 3.226, 0.129], [4.882, 7.798, 8.81], [9.021, 5.435, 1.338], [4.753, 10.688, 8.917], [8.66, 8.802, 2.782], [8.141, 3.832, 8.749], [5.358, 9.331, 4.002], [0.292, 7.304, 2.598], [6.483, 4.038, 0.522], [6.554, 6.994, 1.666], [0.814, 9.812, 1.188], [4.153, 1.738, 0.438], [2.519, 0.682, 3.01], [1.324, 5.486, 4.695], [6.732, 1.347, 9.276], [1.31, 3.578, 6.842], [8.35, 6.496, 3.963], [2.019, 1.313, 8.364], [0.539, 10.448, 6.478], [10.144, 4.322, 3.385], [10.202, 8.394, 8.522], [2.943, 1.093, 5.545], [4.307, 7.147, 3.24], [10.66, 7.864, 5.277], [1.596, 1.344, 0.331], [2.155, 5.273, 1.814], [8.805, 10.548, 0.552], [2.601, 8.699, 5.048], [3.504, 6.622, 6.029], [7.467, 9.16, 8.778], [10.253, 0.085, 9.374], [5.924, 7.866, 6.179], [1.631, 7.251, 10.622], [2.03, 3.901, 9.836], [6.466, 2.758, 6.737], [0.257, 10.309, 3.949], [3.844, 9.648, 0.489]]}}, "run_times": ["melt and quench on the learned potential PET-MAD-S 1.6 (with VASP's single points, to correct its pressure), 6 runs (102 atoms): 2,341 to 4,854 s each on 16 vCPUs (AMD EPYC).", "r²SCAN+rVV10 relaxation in VASP, 6 runs (102 atoms): 595 to 2,728 s each on 16 vCPUs (AMD EPYC, Intel Xeon).", "r²SCAN response to a field in VASP, 4 runs (102 atoms): 2,086 to 2,915 s each on 16 vCPUs (AMD EPYC).", "r²SCAN+rVV10 force constants in VASP, 4 runs (102 atoms): 1,208 to 1,835 s each on 16 vCPUs (AMD EPYC, Intel Xeon).", "r²SCAN+rVV10 elastic constants in VASP, 6 runs (102 atoms): 1,759 to 3,531 s each on 16 vCPUs (AMD EPYC).", "HSE06 levels in VASP, 4 runs (102 atoms): 253 to 617 s each on 16 vCPUs (AMD EPYC, Intel Xeon).", "r²SCAN optical spectrum in VASP, 4 runs (102 atoms): 2,118 to 3,299 s each on 16 vCPUs (AMD EPYC, Intel Xeon)."]}